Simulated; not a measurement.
{"formula": "Sc3P", "space_group": "Pnma", "property": "plasma frequency and Fermi velocity", "method": {"name": "r²SCAN", "program": "The DFT code and BoltzTraP2 26.3.1", "known_error": "In our tests on 28 metals, its plasma frequencies missed the measured ones by 13% in the median and were mostly too high, most of all in the magnets Fe and FeSn, at 1.7 and 2.6 times the measured."}, "notes": ["BoltzTraP2 interpolated the bands from 1920 irreducible k-points. The sums over the Fermi surface are at 300 K, without spin–orbit coupling. The plasma frequency is Drude's, unscreened. All electrons are taken to have one mean free path λ, which isn't calculated. Correlations that make electrons heavier are left out."], "structure": {"cell": {"a": 6.788, "b": 8.436, "c": 5.767}, "sites": [["Sc", "4c", 0.0268, 0.25, 0.1419], ["Sc", "8d", 0.1752, 0.0505, 0.6503], ["P", "4c", 0.3734, 0.25, 0.9279]], "relaxed_in": "r²SCAN", "starting_structure": "a calculated one from the Materials Project"}, "values": {"plasma_frequency_eV": 1.13, "rms_fermi_velocity_1e5_m_per_s": 1.47, "resistivity_times_mean_free_path_1e-16_ohm_m2": 60.3, "lowest_plasma_frequency_eV": 0.97, "highest_plasma_frequency_eV": 1.33, "resistivity_times_mean_free_path_along_best_axis_1e-16_ohm_m2": 43.5, "resistivity_times_mean_free_path_along_worst_axis_1e-16_ohm_m2": 79.4}, "ground_state": {"method": "r²SCAN", "program": "dft", "energy_above_hull_meV_per_atom": 0, "magnetic_order": "none"}, "notes_on_the_results": {"notes": ["The plasma frequency is 1.33 eV along b, 1.06 along a and 0.97 along c, with a root mean square of 1.13.", "The resistivity times λ is 43.5 × 10⁻¹⁶ Ω m² along b, 70.6 along a and 79.4 along c, with a harmonic mean of 60.3."]}, "run_times": {"this_property": ["r²SCAN single point with band energies, 10 runs (16 atoms, 144 k-points): from 11 s (bands at 54 k-points) to 44 s (bands at 960 k-points) on 16 vCPUs (AMD EPYC), summing to 4.0 min.", "BoltzTraP2, band interpolation and Boltzmann transport, 5 runs (16 atoms, 11 bands): from 3 s (125 irreducible k-points) to 23 s (1,920 irreducible k-points) on 4 vCPUs (AMD EPYC), summing to 40 s.", "Together these used 67 vCPU-minutes."]}}